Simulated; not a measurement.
{"subject": "Diffusion of Ni along the Σ13 (510)[001] symmetric tilt boundary of Mo (bcc)", "series": ["Solutes and the host's own atoms diffusing along the Σ13 (510)[001] symmetric tilt boundary of Mo (bcc), in which the moving element changes", "Diffusion of Ni along grain boundaries of Mo (bcc), in which the boundary changes", "Diffusion of Ni along the Σ13 (510)[001] symmetric tilt boundary of metals, in which the host changes"], "method": "Plane-wave PAW r²SCAN, at a cutoff of 480 eV, with no spin–orbit coupling, zero-point energy, tunnelling or entropy. The periodic cell has 126 sites and one defect, 9.3 Å from its images. Its size is fixed, as are the atoms at its second boundary, 13.2 Å away. The perfect crystal's cell has 128 sites, and meshes that are about as dense. A learned potential proposed the defect's forms and the hops between them, some of several atoms at once, within about 4.5 Å of the boundary. An optimiser of ours then relaxed on r²SCAN's forces the forms that might be lowest, and the forms and saddles of the lowest routes, aiming at 0.03 eV/Å, on 6 k-points and with a Gaussian smearing of 0.25 eV. It passed by those of the host's hops that the potential, corrected by the case's DFT results, put about 0.3 eV or more under their route's top. For some lesser hop it found only a path that stays under the route's top, and no saddle. Hops in which atoms pass from site to site in a ring round the cell were left out. Each relaxed hop was traced from end to end, in steps that move no atom by more than about 1 Å, so a short one may have no points but its ends and its top. No frequencies were calculated. Each energy is a single point on 30 k-points, with a search for lower electronic states, extrapolated from a smearing of 0.15 eV. There the program solves a few k-points and interpolates to the rest, and the search's trials take a coarser mesh. The other methods are such single points on r²SCAN's deciding structures, on 30 k-points, scaled to their own volume of Mo: PBEsol (360 eV, lengths × 0.9932) and RPBE (360 eV, lengths × 1.008). Lengths, charges and moments are r²SCAN's. A route is a chain of hops that carries Ni on without end, at least partly along the named direction, and its migration barrier is its highest point over that defect's lowest form. A guest and its vacancy or extra atom travel together, within about half the cell's width, so routes on which they part are left out. Each activation energy counts from the lowest state in its own cell, so where the boundary binds the mover it can have a higher one than the crystal and still carry more. An activation energy adds the cost of forming that defect from the lowest state of Ni in the same cell, with the host's atoms taken from or given to the perfect crystal.", "known_errors": "In random cases without a gap, a second search, twice as hard and on another potential, changed the easiest direction's value by 0.03 eV on average (2% of the mean value), and by over 0.1 eV in 4 of 32, and the other direction's by 0.02 eV on average (1% of the mean value), and by over 0.1 eV in 3 of 32. In tests, mostly of metals' grain boundaries, a new search in a cell of about twice the area changed the easiest direction's value by 0.15 eV on average (8% of the mean value), and by over 0.1 eV in 7 of 12, and the other direction's by 0.13 eV on average (6% of the mean value), and by over 0.1 eV in 3 of 11. One ordered boundary or interface at 0 K isn't a real one, which is more disordered and has many routes.", "lab_check": "This sort missed its lab check, of activation energies in metals. Differences between guests in one metal were off by 0.41 eV, or 148% of their measured size. Differences between metals' self-diffusion were off by 0.50 eV, or 54% of their measured size. Most guests' measurements are of the triple product, which includes segregation, and were compared with the route's top over the guest in the perfect crystal. The median of three of our higher-energy boundaries stood for a polycrystal. Each was taken in its easiest direction, though a real polycrystal needs the harder ones too.", "clean_boundary": {"method": "r²SCAN", "crystal": "bcc", "sigma": 13, "disorientation_deg": 22.62, "energy_J_m2": 1.951, "excess_volume_A": 0.21, "work_of_separation_J_m2": 4.9, "roomiest_hole_radius_A": 2.31, "roomiest_hole_radius_in_the_bulk_A": 1.76, "repeat_in_coincidence_cells": 1, "found_by": "A search of 3,068 trials on interatomic potentials, ranked by the learned PET-MAD, varied the grains' slide, the boundary's number of atoms and its repeat, at the crystal's composition. r²SCAN relaxed the lowest candidates, and this is the lowest of those that ended soundly, or the simplest that ties with it."}, "in_the_perfect_crystal": [{"defect": "Ni on a site", "searched": {"PET-MAD": {"starts": 5, "forms": 1}, "r²SCAN": {"forms": 1}}, "forms": [{"form": "A", "Ni": {"neighbours_A": {"Mo": [2.73, 2.73, 2.73, 2.74, 2.74, 2.74, 2.74, 2.74, 3.09, 3.09, 3.1, 3.1, 3.1, 3.1]}, "next_atom_beyond_those_A": 4.44, "Voronoi_volume_A3": 15.5, "from_the_nearest_Mo_site_A": 0.01, "Bader_charge_e": -0.45, "moment_muB": -0.0}, "over_the_lowest_form_eV": {"r²SCAN": 0.0}}], "lowest_form_over_the_lowest_state_of_Ni_here_eV": {"r²SCAN": 0.0, "PBEsol": 0.0, "RPBE": 0.0}}, {"defect": "Ni in place of Mo, with one Mo vacancy", "searched": {"PET-MAD": {"starts": 25, "forms": 6, "paths": 13}, "r²SCAN": {"forms": 5, "paths": 2}}, "forms": [{"form": "A", "Ni": {"neighbours_A": {"Mo": [2.71, 2.71, 2.72, 2.72, 2.73, 2.73, 2.73, 3.08, 3.08, 3.08, 3.1, 3.1, 3.1]}, "next_atom_beyond_those_A": 4.43, "Voronoi_volume_A3": 16.8, "from_the_nearest_Mo_site_A": 0.01, "Bader_charge_e": -0.47, "moment_muB": -0.0}, "emptiest_Mo_site_before_it_was_emptied": {"neighbours_A": {"Mo": [2.73, 2.73, 2.73, 2.73, 2.73, 2.73, 2.73, 2.73, 3.15, 3.15, 3.15, 3.15, 3.15, 3.15]}, "next_atom_beyond_those_A": 4.46, "Voronoi_volume_A3": 15.6}, "nearest_atom_to_that_site_now_A": 2.66, "Ni_to_that_A": 2.73, "over_the_lowest_form_eV": {"r²SCAN": 0.0}}, {"form": "B", "Ni": {"neighbours_A": {"Mo": [2.7, 2.71, 2.71, 2.71, 2.74, 2.74, 2.74, 2.74, 3.08, 3.09, 3.09, 3.09, 3.12]}, "next_atom_beyond_those_A": 4.41, "Voronoi_volume_A3": 15.7, "from_the_nearest_Mo_site_A": 0.01, "Bader_charge_e": -0.54, "moment_muB": -0.0}, "emptiest_Mo_site_before_it_was_emptied": {"neighbours_A": {"Mo": [2.73, 2.73, 2.73, 2.73, 2.73, 2.73, 2.73, 2.73, 3.15, 3.15, 3.15, 3.15, 3.15, 3.15]}, "next_atom_beyond_those_A": 4.46, "Voronoi_volume_A3": 15.6}, "nearest_atom_to_that_site_now_A": 2.7, "Ni_to_that_A": 3.14, "over_the_lowest_form_eV": {"r²SCAN": 0.31}}], "lowest_form_over_the_lowest_state_of_Ni_here_eV": {"r²SCAN": 2.83, "PBEsol": 2.77, "RPBE": 2.55}, "main_hops": [{"hop": 1, "between_forms": ["A", "A"], "atoms_that_move_A": [["Ni", 2.74]], "Ni_at_the_top": {"neighbours_A": {"Mo": [2.62, 2.62, 2.62, 2.62, 2.62, 2.62]}, "next_atom_beyond_those_A": 3.37, "Voronoi_volume_A3": 18.7, "Bader_charge_e": -0.35, "moment_muB": 0.17}, "top_over_its_two_ends_eV": {"r²SCAN": [0.74, 0.74]}, "top_over_the_lowest_form_eV": {"r²SCAN": 0.74}}, {"hop": 2, "between_forms": ["A", "B"], "atoms_that_move_A": [["Mo", 2.63]], "Mo_at_the_top": {"neighbours_A": {"Mo": [2.58, 2.59, 2.73, 2.73, 2.75], "Ni": [2.61]}, "next_atom_beyond_those_A": 3.11, "Voronoi_volume_A3": 19.0, "Bader_charge_e": 0.18, "moment_muB": 0.0}, "top_over_its_two_ends_eV": {"r²SCAN": [1.22, 0.91]}, "top_over_the_lowest_form_eV": {"r²SCAN": 1.22}}], "lowest_route_in_any_direction": {"hops_in_a_repeat": 5, "repeat_A": 2.74, "highest_hop": 2, "migration_barrier_eV": {"r²SCAN": 1.22, "PBEsol": 1.09, "RPBE": 1.08}}}, {"defect": "Ni as an interstitial, or on a site beside an interstitial Mo atom", "searched": {"PET-MAD": {"starts": 62, "forms": 6, "paths": 277}, "r²SCAN": {"forms": 1, "paths": 1, "further_tops_looked_at": 6}}, "forms": [{"form": "A", "Ni": {"neighbours_A": {"Mo": [2.18, 2.18, 2.18, 2.18]}, "next_atom_beyond_those_A": 2.81, "Voronoi_volume_A3": 12.2, "from_the_nearest_Mo_site_A": 1.75, "Bader_charge_e": -0.78, "moment_muB": 0.0}, "over_the_lowest_form_eV": {"r²SCAN": 0.0}}], "lowest_form_over_the_lowest_state_of_Ni_here_eV": {"r²SCAN": 4.49, "PBEsol": 4.59, "RPBE": 4.41}, "main_hops": [{"hop": 1, "between_forms": ["A", "A"], "atoms_that_move_A": [["Ni", 2.21]], "Ni_at_the_top": {"neighbours_A": {"Mo": [2.11, 2.17, 2.19, 2.45, 2.48]}, "next_atom_beyond_those_A": 3.02, "Voronoi_volume_A3": 12.6, "Bader_charge_e": -0.74, "moment_muB": 0.0}, "top_over_its_two_ends_eV": {"r²SCAN": [0.07, 0.07]}, "top_over_the_lowest_form_eV": {"r²SCAN": 0.07}}], "lowest_route_in_any_direction": {"hops_in_a_repeat": 2, "repeat_A": 3.15, "highest_hop": 1, "migration_barrier_eV": {"r²SCAN": 0.07, "PBEsol": 0.06, "RPBE": 0.05}}}], "at_the_boundary": [{"defect": "Ni on a site", "searched": {"PET-MAD": {"starts": 24, "forms": 8}, "r²SCAN": {"forms": 1}}, "forms": [{"form": "A", "Ni": {"height_A": 1.44, "neighbours_A": {"Mo": [2.51, 2.52, 2.52, 2.61, 2.62, 2.68, 2.68, 2.74, 3.02, 3.11, 3.14]}, "next_atom_beyond_those_A": 3.59, "Voronoi_volume_A3": 14.7, "from_the_nearest_Mo_site_A": 0.24, "Bader_charge_e": -0.66, "moment_muB": 0.0}, "over_the_lowest_form_eV": {"r²SCAN": 0.0}}], "lowest_form_over_the_lowest_state_of_Ni_here_eV": {"r²SCAN": 0.4, "PBEsol": 0.41, "RPBE": 0.32}}, {"defect": "Ni in place of Mo, with one Mo vacancy", "searched": {"PET-MAD": {"starts": 168, "forms": 158, "paths": 442}, "r²SCAN": {"forms": 17, "paths": 9, "further_tops_looked_at": 12}}, "forms": [{"form": "A", "Ni": {"height_A": 1.51, "neighbours_A": {"Mo": [2.42, 2.52, 2.53, 2.53, 2.54, 2.55, 2.6, 2.65, 2.92, 2.95]}, "next_atom_beyond_those_A": 3.82, "Voronoi_volume_A3": 13.4, "from_the_nearest_Mo_site_A": 0.4, "Bader_charge_e": -0.79, "moment_muB": 0.0}, "emptiest_Mo_site_before_it_was_emptied": {"height_A": 1.27, "neighbours_A": {"Mo": [2.54, 2.6, 2.6, 2.67, 2.67, 2.73, 2.73, 2.96, 3.15, 3.15, 3.22, 3.3]}, "next_atom_beyond_those_A": 4.05, "Voronoi_volume_A3": 16.1}, "nearest_atom_to_that_site_now_A": 2.15, "Ni_to_that_A": 3.33, "host_atoms_well_off_their_sites": 1, "over_the_lowest_form_eV": {"r²SCAN": 0.0}}, {"form": "B", "Ni": {"height_A": 0.37, "neighbours_A": {"Mo": [2.24, 2.37, 2.37, 2.62, 2.68, 2.77, 2.78]}, "next_atom_beyond_those_A": 3.25, "Voronoi_volume_A3": 16.1, "from_the_nearest_Mo_site_A": 2.0, "Bader_charge_e": -0.73, "moment_muB": 0.0}, "emptiest_Mo_site_before_it_was_emptied": {"height_A": 1.27, "neighbours_A": {"Mo": [2.54, 2.6, 2.6, 2.67, 2.67, 2.73, 2.73, 2.96, 3.15, 3.15, 3.22, 3.3]}, "next_atom_beyond_those_A": 4.05, "Voronoi_volume_A3": 16.1}, "nearest_atom_to_that_site_now_A": 2.0, "Ni_to_that_A": 2.0, "over_the_lowest_form_eV": {"r²SCAN": 1.48}}, {"form": "C", "Ni": {"height_A": 1.57, "neighbours_A": {"Mo": [2.65, 2.66, 2.67, 2.68, 2.77, 2.81, 2.86, 2.86, 2.9, 3.09, 3.09, 3.16, 3.18, 3.3]}, "next_atom_beyond_those_A": 4.28, "Voronoi_volume_A3": 15.6, "from_the_nearest_Mo_site_A": 0.12, "Bader_charge_e": -0.45, "moment_muB": -0.0}, "emptiest_Mo_site_before_it_was_emptied": {"height_A": 1.27, "neighbours_A": {"Mo": [2.54, 2.6, 2.6, 2.67, 2.67, 2.73, 2.73, 2.96, 3.15, 3.15, 3.22, 3.3]}, "next_atom_beyond_those_A": 4.05, "Voronoi_volume_A3": 16.1}, "nearest_atom_to_that_site_now_A": 2.13, "Ni_to_that_A": 4.56, "over_the_lowest_form_eV": {"r²SCAN": 1.6}}, {"form": "D", "Ni": {"height_A": 1.64, "neighbours_A": {"Mo": [2.63, 2.63, 2.65, 2.78, 2.79, 2.84, 2.87, 2.93, 3.1, 3.1, 3.13, 3.19, 3.3]}, "next_atom_beyond_those_A": 4.28, "Voronoi_volume_A3": 17.0, "from_the_nearest_Mo_site_A": 0.06, "Bader_charge_e": -0.46, "moment_muB": -0.0}, "emptiest_Mo_site_before_it_was_emptied": {"height_A": 3.46, "neighbours_A": {"Mo": [2.69, 2.69, 2.71, 2.71, 2.74, 2.74, 2.75, 2.75]}, "next_atom_beyond_those_A": 3.12, "Voronoi_volume_A3": 15.7}, "nearest_atom_to_that_site_now_A": 2.54, "Ni_to_that_A": 2.68, "over_the_lowest_form_eV": {"r²SCAN": 3.06}}, {"form": "E", "Ni": {"height_A": 1.54, "neighbours_A": {"Mo": [2.55, 2.59, 2.62, 2.63, 2.69, 2.75, 2.89, 3.0, 3.01, 3.01, 3.07]}, "next_atom_beyond_those_A": 3.3, "Voronoi_volume_A3": 15.5, "from_the_nearest_Mo_site_A": 0.3, "Bader_charge_e": -0.57, "moment_muB": -0.0}, "emptiest_Mo_site_before_it_was_emptied": {"height_A": 1.61, "neighbours_A": {"Mo": [2.63, 2.63, 2.71, 2.71, 2.81, 2.81, 2.87, 2.87, 3.04, 3.15, 3.15, 3.2, 3.21, 3.22]}, "next_atom_beyond_those_A": 4.3, "Voronoi_volume_A3": 16.0}, "nearest_atom_to_that_site_now_A": 2.28, "Ni_to_that_A": 3.31, "over_the_lowest_form_eV": {"r²SCAN": 3.08}}, {"form": "F", "Ni": {"height_A": 2.11, "neighbours_A": {"Mo": [2.54, 2.55, 2.64, 2.65, 2.77, 2.81, 2.98, 2.99, 3.1, 3.11, 3.19]}, "next_atom_beyond_those_A": 3.61, "Voronoi_volume_A3": 16.8, "from_the_nearest_Mo_site_A": 0.32, "Bader_charge_e": -0.58, "moment_muB": 0.0}, "emptiest_Mo_site_before_it_was_emptied": {"height_A": 1.61, "neighbours_A": {"Mo": [2.63, 2.63, 2.71, 2.71, 2.81, 2.81, 2.87, 2.87, 3.04, 3.15, 3.15, 3.2, 3.21, 3.22]}, "next_atom_beyond_those_A": 4.3, "Voronoi_volume_A3": 16.0}, "nearest_atom_to_that_site_now_A": 2.51, "Ni_to_that_A": 2.72, "over_the_lowest_form_eV": {"r²SCAN": 3.11}}], "lowest_form_over_the_lowest_state_of_Ni_here_eV": {"r²SCAN": 1.12, "PBEsol": 1.14, "RPBE": 1.01}, "main_hops": [{"hop": 1, "between_forms": ["A", "B"], "atoms_that_move_A": [["Ni", 2.35], ["Mo", 1.07]], "Ni_at_the_top": {"height_A": 0.66, "neighbours_A": {"Mo": [2.23, 2.3]}, "next_atom_beyond_those_A": 2.56, "Voronoi_volume_A3": 16.4, "Bader_charge_e": -0.65, "moment_muB": 0.0}, "top_over_its_two_ends_eV": {"r²SCAN": [1.65, 0.17]}, "top_over_the_lowest_form_eV": {"r²SCAN": 1.65}}, {"hop": 2, "between_forms": ["C", "F"], "atoms_that_move_A": [["Ni", 2.62], ["Mo", 2.4]], "Ni_at_the_top": {"height_A": 1.62, "neighbours_A": {"Mo": [2.33, 2.37, 2.45, 2.61, 2.86]}, "next_atom_beyond_those_A": 3.04, "Voronoi_volume_A3": 17.5, "Bader_charge_e": -0.54, "moment_muB": 0.0}, "top_over_its_two_ends_eV": {"r²SCAN": [2.01, 0.5]}, "top_over_the_lowest_form_eV": {"r²SCAN": 3.61}}, {"hop": 3, "between_forms": ["E", "D"], "atoms_that_move_A": [["Mo", 2.57]], "Mo_at_the_top": {"height_A": 2.4, "neighbours_A": {"Mo": [2.57, 2.64, 2.85, 2.87, 2.87, 2.93, 2.94], "Ni": [2.6]}, "next_atom_beyond_those_A": 3.36, "Voronoi_volume_A3": 19.2, "Bader_charge_e": 0.16, "moment_muB": 0.0}, "top_over_its_two_ends_eV": {"r²SCAN": [0.8, 0.82]}, "top_over_the_lowest_form_eV": {"r²SCAN": 3.88}}], "lowest_route_along_[001]": {"highest_hop": 1, "migration_barrier_eV": {"r²SCAN": 1.65, "PBEsol": 1.64, "RPBE": 1.49}}, "lowest_route_along_[1-50]": {"hops_in_a_repeat": 16, "repeat_A": {"[001]": 1.58, "[1-50]": 8.03}, "highest_hop": 3, "migration_barrier_eV": {"r²SCAN": 3.88, "PBEsol": 3.63, "RPBE": 3.38}}}, {"defect": "Ni as an interstitial, or on a site beside an interstitial Mo atom", "searched": {"PET-MAD": {"starts": 171, "forms": 34, "paths": 514}, "r²SCAN": {"forms": 7, "paths": 7, "further_tops_looked_at": 22}}, "forms": [{"form": "A", "Ni": {"height_A": 0.0, "neighbours_A": {"Mo": [2.44, 2.44, 2.44, 2.44, 2.46, 2.46, 2.5, 2.51, 2.92]}, "next_atom_beyond_those_A": 3.88, "Voronoi_volume_A3": 12.3, "from_the_nearest_Mo_site_A": 2.3, "Bader_charge_e": -0.89, "moment_muB": 0.0}, "over_the_lowest_form_eV": {"r²SCAN": 0.0}}, {"form": "B", "Ni": {"height_A": 0.93, "neighbours_A": {"Mo": [2.2, 2.28, 2.41]}, "next_atom_beyond_those_A": 2.7, "Voronoi_volume_A3": 14.2, "from_the_nearest_Mo_site_A": 1.17, "Bader_charge_e": -0.75, "moment_muB": 0.0}, "host_atoms_well_off_their_sites": 1, "over_the_lowest_form_eV": {"r²SCAN": 1.99}}, {"form": "C", "Ni": {"height_A": 2.12, "neighbours_A": {"Mo": [2.34, 2.37, 2.41, 2.62, 2.68, 2.69, 2.7, 2.75, 2.8]}, "next_atom_beyond_those_A": 3.19, "Voronoi_volume_A3": 13.5, "from_the_nearest_Mo_site_A": 0.76, "Bader_charge_e": -0.73, "moment_muB": 0.0}, "Mo_atom_farthest_off_a_site": {"height_A": 0.66, "neighbours_A": {"Ni": [2.34], "Mo": [2.47, 2.5, 2.52, 2.66, 2.9]}, "next_atom_beyond_those_A": 3.08, "Voronoi_volume_A3": 15.9, "from_the_nearest_Mo_site_A": 1.57}, "Ni_to_that_A": 2.34, "host_atoms_well_off_their_sites": 2, "over_the_lowest_form_eV": {"r²SCAN": 2.6}}], "lowest_form_over_the_lowest_state_of_Ni_here_eV": {"r²SCAN": 0.0, "PBEsol": 0.0, "RPBE": 0.0}, "main_hops": [{"hop": 1, "between_forms": ["B", "B"], "atoms_that_move_A": [["Mo", 1.5], ["Ni", 1.22]], "Ni_at_the_top": {"height_A": 0.79, "neighbours_A": {"Mo": [2.19, 2.31, 2.32, 2.55, 2.74]}, "next_atom_beyond_those_A": 2.82, "Voronoi_volume_A3": 13.7, "Bader_charge_e": -0.71, "moment_muB": 0.0}, "top_over_its_two_ends_eV": {"r²SCAN": [0.4, 0.4]}, "top_over_the_lowest_form_eV": {"r²SCAN": 2.39}}, {"hop": 2, "between_forms": ["C", "B"], "atoms_that_move_A": [["Ni", 3.25], ["Mo", 1.64], ["Mo", 1.45]], "Ni_at_the_top": {"height_A": 1.65, "neighbours_A": {"Mo": [2.22, 2.26, 2.31, 2.46, 2.57, 2.59]}, "next_atom_beyond_those_A": 2.94, "Voronoi_volume_A3": 13.5, "Bader_charge_e": -0.75, "moment_muB": -0.0}, "top_over_its_two_ends_eV": {"r²SCAN": [1.75, 2.35]}, "top_over_the_lowest_form_eV": {"r²SCAN": 4.35}}], "lowest_route_along_[001]": {"hops_in_a_repeat": 3, "repeat_A": {"[001]": 3.15, "[1-50]": 0.0}, "highest_hop": 1, "migration_barrier_eV": {"r²SCAN": 2.39, "PBEsol": 2.42, "RPBE": 2.23}}, "lowest_route_along_[1-50]": {"hops_in_a_repeat": 4, "repeat_A": {"[001]": 1.58, "[1-50]": 8.03}, "highest_hop": 2, "migration_barrier_eV": {"r²SCAN": 4.35, "PBEsol": 4.23, "RPBE": 3.95}}}], "result": {"in the perfect crystal": {"carried_in_r²SCAN_by": "Ni in place of Mo, with one Mo vacancy", "activation_energy_eV": {"r²SCAN": 4.04, "PBEsol": 3.86, "RPBE": 3.63}}, "along [001]": {"carried_in_r²SCAN_by": "Ni as an interstitial, or on a site beside an interstitial Mo atom", "activation_energy_eV": {"r²SCAN": 2.39, "PBEsol": 2.42, "RPBE": 2.23}}, "along [1-50]": {"carried_in_r²SCAN_by": "Ni as an interstitial, or on a site beside an interstitial Mo atom", "activation_energy_eV": {"r²SCAN": 4.35, "PBEsol": 4.23, "RPBE": 3.95}}, "segregation_energy_eV_negative_if_bound": {"r²SCAN": -1.62, "PBEsol": -1.54, "RPBE": -1.37}, "easiest_top_over_the_lowest_state_in_the_perfect_crystal_eV": {"r²SCAN": 0.77, "PBEsol": 0.88, "RPBE": 0.86}, "easiest_direction_less_the_perfect_crystal_eV": {"r²SCAN": -1.65, "PBEsol": -1.44, "RPBE": -1.4}, "agreement": "The methods agree on the sign. In r²SCAN, PBEsol and RPBE the activation energy is lower along the boundary. They span 0.25 eV, or 15% of the largest.", "with_the_segregation_energy_counted": {"about": "That difference plus the segregation energy is the change in the activation energy of the flux of Ni, while it's dilute and in equilibrium with the perfect crystal. A strongly bound one soon fills its sites, and then gains less.", "easiest_direction_less_the_perfect_crystal_eV": {"r²SCAN": -3.27, "PBEsol": -2.98, "RPBE": -2.77}, "agreement": "The methods agree on the sign. In r²SCAN, PBEsol and RPBE that flux has a lower activation energy along the boundary. They span 0.50 eV, or 15% of the largest."}, "log10_rates": {"about": "The common logarithm of (kT/h) exp(−E/kT), per second, with that activation energy as E. The prefactor is assumed, and entropies and correlation are left out, so it may be off by a few powers of ten.", "at_100_C": {"easiest direction": {"r²SCAN": -19.4, "PBEsol": -19.8, "RPBE": -17.2, "spread": 2.6}, "perfect crystal": {"r²SCAN": -41.7, "PBEsol": -39.2, "RPBE": -36.1, "spread": 5.6}}, "at_400_C": {"easiest direction": {"r²SCAN": -4.7, "PBEsol": -5.0, "RPBE": -3.5, "spread": 1.5}, "perfect crystal": {"r²SCAN": -17.1, "PBEsol": -15.8, "RPBE": -14.0, "spread": 3.1}}}}, "structures": {"of": "Ni as an interstitial, or on a site beside an interstitial Mo atom, at the boundary, relaxed in r²SCAN", "cell_A": [[4.7262, 8.0329, 0.0], [-4.7262, 8.0329, 0.0], [0.0, 0.0, 26.3832]], "boundary_at_z_A": 13.19, "symbols": "Mo Mo Mo Mo Mo Mo Mo Mo Mo Mo Mo Mo Mo Mo Mo Mo Mo Mo Mo Mo Mo Mo Mo Mo Mo Mo Mo Mo Mo Mo Mo Mo Mo Mo Mo Mo Mo Mo Mo Mo Mo Mo Mo Mo Mo Mo Mo Mo Mo Mo Mo Mo Mo Mo Mo Mo Mo Mo Mo Mo Mo Mo Mo Mo Mo Mo Mo Mo Mo Mo Mo Mo Mo Mo Mo Mo Mo Mo Mo Mo Mo Mo Mo Mo Mo Mo Mo Mo Mo Mo Mo Mo Mo Mo Mo Mo Mo Mo Mo Mo Mo Mo Mo Mo Mo Mo Mo Mo Mo Mo Mo Mo Mo Mo Mo Mo Mo Mo Mo Mo Mo Mo Mo Mo Mo Mo Ni", "lowest_form_A": [[0.0, 6.82, 0.0], [1.58, 1.94, 0.0], [0.0, 3.78, 1.27], [0.0, 0.58, 1.61], [0.0, 0.58, 24.78], [0.0, 3.78, 25.11], [-1.58, 14.86, 0.0], [0.0, 9.97, 0.0], [-1.58, 11.81, 1.27], [-1.58, 8.61, 1.61], [-1.58, 8.61, 24.78], [-1.58, 11.81, 25.11], [1.58, 14.86, 0.0], [3.15, 9.97, 0.0], [1.58, 11.81, 1.27], [1.58, 8.61, 1.61], [1.58, 8.61, 24.78], [1.58, 11.81, 25.11], [1.58, 5.63, 2.18], [1.58, 2.46, 2.97], [0.0, 7.41, 3.44], [-0.0, 4.35, 4.16], [-0.0, 1.23, 4.73], [1.57, 6.18, 5.31], [1.57, 3.09, 5.96], [1.57, 0.0, 6.57], [-0.0, 4.95, 7.18], [-0.0, 1.85, 7.84], [1.57, 6.81, 8.42], [1.57, 3.69, 8.97], [1.56, 0.62, 9.71], [-0.02, 5.59, 10.18], [-0.01, 2.4, 10.97], [1.58, 7.44, 11.58], [1.53, 1.19, 13.19], [-0.01, 6.1, 13.19], [1.5, 4.3, 14.53], [1.59, 7.44, 14.81], [-0.0, 2.4, 15.41], [-0.01, 5.59, 16.2], [1.57, 0.62, 16.68], [1.58, 3.69, 17.41], [1.58, 6.82, 17.96], [-0.0, 1.85, 18.55], [0.0, 4.95, 19.21], [1.58, 0.0, 19.81], [1.58, 3.09, 20.42], [1.58, 6.18, 21.07], [0.0, 1.22, 21.66], [0.0, 4.35, 22.23], [0.0, 7.41, 22.94], [1.58, 2.46, 23.42], [1.58, 5.63, 24.2], [-0.0, 13.66, 2.18], [0.0, 10.49, 2.97], [-1.58, 15.44, 3.44], [-1.58, 12.38, 4.16], [-1.58, 9.25, 4.72], [0.0, 14.22, 5.31], [0.0, 11.12, 5.96], [0.0, 8.04, 6.57], [-1.58, 12.99, 7.18], [-1.58, 9.88, 7.8], [-0.0, 14.85, 8.42], [0.0, 11.72, 8.97], [0.01, 8.66, 9.71], [-1.58, 13.61, 10.2], [-1.58, 10.44, 10.83], [-0.01, 15.47, 11.58], [0.07, 12.33, 11.85], [0.04, 9.22, 13.2], [-1.58, 14.06, 13.19], [0.08, 12.33, 14.53], [-0.01, 15.47, 14.81], [-1.57, 10.44, 15.55], [-1.57, 13.61, 16.19], [0.01, 8.66, 16.68], [0.0, 11.72, 17.41], [0.0, 14.85, 17.96], [-1.57, 9.88, 18.58], [-1.57, 12.99, 19.2], [0.0, 8.04, 19.81], [0.0, 11.12, 20.42], [0.0, 14.22, 21.07], [-1.57, 9.25, 21.66], [-1.57, 12.38, 22.23], [-1.57, 15.44, 22.94], [0.0, 10.49, 23.42], [0.0, 13.66, 24.2], [3.15, 13.66, 2.18], [3.15, 10.49, 2.97], [1.58, 15.44, 3.44], [1.58, 12.38, 4.16], [1.58, 9.26, 4.73], [3.15, 14.22, 5.31], [3.15, 11.12, 5.97], [3.15, 8.04, 6.58], [1.58, 12.98, 7.18], [1.58, 9.88, 7.84], [3.15, 14.84, 8.43], [3.15, 11.72, 9.0], [3.15, 8.65, 9.72], [1.59, 13.63, 10.18], [1.58, 10.43, 10.97], [3.15, 15.51, 11.57], [3.14, 12.29, 11.92], [3.15, 9.22, 13.19], [1.59, 14.13, 13.19], [3.16, 12.29, 14.46], [3.15, 15.51, 14.81], [1.59, 10.43, 15.41], [1.59, 13.62, 16.2], [3.15, 8.65, 16.66], [3.15, 11.72, 17.38], [3.15, 14.85, 17.96], [1.58, 9.89, 18.55], [1.58, 12.98, 19.21], [3.15, 8.04, 19.81], [3.15, 11.12, 20.41], [3.15, 14.21, 21.07], [1.58, 9.26, 21.66], [1.58, 12.38, 22.23], [1.58, 15.44, 22.94], [3.15, 10.49, 23.41], [3.15, 13.66, 24.2], [1.49, 4.29, 11.85], [3.15, 3.1, 13.19]], "top_of_the_easiest_route_A": [[0.0, 6.82, 0.0], [1.58, 1.94, 0.0], [0.0, 3.78, 1.27], [0.0, 0.58, 1.61], [0.0, 0.58, 24.78], [0.0, 3.78, 25.11], [-1.58, 14.86, 0.0], [0.0, 9.97, 0.0], [-1.58, 11.81, 1.27], [-1.58, 8.61, 1.61], [-1.58, 8.61, 24.78], [-1.58, 11.81, 25.11], [1.58, 14.86, 0.0], [3.15, 9.97, 0.0], [1.58, 11.81, 1.27], [1.58, 8.61, 1.61], [1.58, 8.61, 24.78], [1.58, 11.81, 25.11], [1.58, 5.62, 2.17], [1.57, 2.43, 2.97], [-0.0, 7.38, 3.43], [-0.0, 4.31, 4.15], [0.0, 1.18, 4.72], [1.57, 6.13, 5.29], [1.57, 3.03, 5.97], [1.57, -0.07, 6.56], [-0.0, 4.87, 7.17], [-0.01, 1.77, 7.82], [1.57, 6.71, 8.38], [1.57, 3.6, 9.01], [1.58, 0.55, 9.68], [-0.02, 5.47, 10.16], [-0.04, 2.3, 10.96], [1.52, 4.14, 11.93], [1.52, 1.26, 13.28], [0.0, 6.12, 13.18], [1.57, 4.35, 14.48], [1.61, 7.58, 14.76], [0.04, 2.57, 15.59], [0.04, 5.72, 16.22], [1.59, 0.71, 16.68], [1.59, 3.79, 17.41], [1.59, 6.91, 17.96], [0.01, 1.93, 18.6], [0.01, 5.04, 19.22], [1.58, 0.07, 19.82], [1.58, 3.15, 20.43], [1.58, 6.24, 21.08], [0.0, 1.27, 21.67], [0.0, 4.39, 22.23], [0.0, 7.44, 22.94], [1.58, 2.48, 23.42], [1.58, 5.64, 24.2], [0.0, 13.65, 2.17], [-0.0, 10.47, 2.97], [-1.58, 15.41, 3.43], [-1.58, 12.34, 4.15], [-1.58, 9.21, 4.72], [-0.0, 14.16, 5.29], [-0.0, 11.06, 5.97], [-0.0, 7.97, 6.56], [-1.58, 12.91, 7.17], [-1.58, 9.81, 7.82], [0.0, 14.74, 8.38], [0.0, 11.63, 9.01], [-0.02, 8.58, 9.67], [-1.58, 13.48, 10.18], [-1.58, 10.36, 10.97], [0.14, 15.29, 11.41], [0.03, 12.17, 11.93], [0.07, 9.28, 13.28], [-1.57, 14.05, 13.14], [0.02, 12.39, 14.48], [-0.02, 15.62, 14.76], [-1.57, 10.54, 15.42], [-1.57, 13.71, 16.17], [0.0, 8.75, 16.68], [-0.01, 11.82, 17.41], [-0.0, 14.94, 17.96], [-1.57, 9.97, 18.56], [-1.57, 13.06, 19.2], [0.0, 8.1, 19.82], [0.0, 11.18, 20.42], [0.0, 14.27, 21.08], [-1.57, 9.3, 21.66], [-1.57, 12.43, 22.23], [-1.57, 15.47, 22.94], [0.0, 10.52, 23.42], [0.0, 13.68, 24.2], [3.15, 13.65, 2.17], [3.15, 10.47, 2.96], [1.58, 15.41, 3.43], [1.58, 12.34, 4.15], [1.57, 9.21, 4.72], [3.15, 14.16, 5.3], [3.15, 11.06, 5.97], [3.15, 7.96, 6.56], [1.57, 12.9, 7.17], [1.58, 9.8, 7.82], [3.15, 14.77, 8.41], [3.15, 11.63, 9.0], [3.15, 8.52, 9.66], [1.58, 13.5, 10.17], [1.6, 10.34, 10.96], [3.15, 15.48, 11.57], [3.14, 12.3, 11.88], [3.16, 10.28, 13.6], [1.58, 14.15, 13.18], [3.16, 12.57, 14.6], [3.16, 15.63, 14.78], [1.55, 10.6, 15.59], [1.55, 13.75, 16.22], [3.16, 8.76, 16.69], [3.16, 11.84, 17.46], [3.16, 14.94, 17.97], [1.58, 9.96, 18.6], [1.57, 13.07, 19.22], [3.15, 8.1, 19.82], [3.16, 11.18, 20.44], [3.15, 14.27, 21.08], [1.58, 9.3, 21.67], [1.58, 12.42, 22.23], [1.58, 15.47, 22.94], [3.15, 10.52, 23.42], [3.15, 13.68, 24.21], [1.43, 7.25, 11.4], [3.13, 8.45, 12.4]]}, "run_times": ["search for forms and paths on the learned potential PET-MAD, 28 runs (125 to 129 atoms): 1 to 3,895 s each on 8 vCPUs (AMD EPYC, AMD EPYC 9755, Intel Xeon).", "search for forms and paths on the learned potential PET-MAD, 3 runs (125 to 129 atoms): 2 to 4,935 s each on 16 vCPUs (AMD EPYC 9755, Intel Xeon 6975P-C).", "force constants on the learned potential PET-MAD, from which DFT's optimiser starts, 19 runs (125 to 127 atoms): 44 to 124 s each on 8 vCPUs (AMD EPYC 9755).", "r²SCAN relaxations of forms, paths and saddles in the DFT code, 28 runs (125 to 127 atoms): 25 to 367 s each on one H100.", "r²SCAN single point, with a search for lower electronic states, in the DFT code, 23 runs (125 to 129 atoms): 25 to 57 s each on one H100.", "PBEsol stresses of the perfect crystal, for its lattice, in the DFT code (1 atoms): 5 s on 16 vCPUs (AMD EPYC).", "PBEsol single point, with a search for lower electronic states, in the DFT code, 13 runs (125 to 129 atoms): 22 to 27 s each on one H100.", "RPBE stresses of the perfect crystal, for its lattice, in the DFT code (1 atoms): 4 s on 16 vCPUs (AMD EPYC).", "RPBE single point, with a search for lower electronic states, in the DFT code, 13 runs (125 to 129 atoms): 18 to 27 s each on one H100.", "r²SCAN relaxations of forms, paths and saddles in the DFT code, 12 runs (127 to 129 atoms): 460 to 16,765 s each on 16 vCPUs (AMD EPYC, AMD EPYC 9755, Intel Xeon, Intel Xeon 6975P-C, Intel Xeon Platinum 8488C).", "r²SCAN relaxations of forms, paths and saddles in the DFT code, in which at least one calculation stopped for want of memory: 6,796 s on 16 vCPUs (Intel Xeon 6975P-C).", "r²SCAN relaxations of forms, paths and saddles in the DFT code (129 atoms): 4,226 s on 32 vCPUs (AMD EPYC 9755).", "r²SCAN single point, with a search for lower electronic states, in the DFT code (128 atoms): 445 s on 16 vCPUs (Intel Xeon).", "PBEsol single point, with a search for lower electronic states, in the DFT code (128 atoms): 26 s on one H200.", "RPBE single point, with a search for lower electronic states, in the DFT code (128 atoms): 15 s on one H200."]}